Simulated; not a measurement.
{"formula": "Sn(SCN)2", "space_group": "P-1", "property": "effective masses", "method": {"name": "r²SCAN+rVV10 without spin–orbit coupling or phonons, as the bare bands' conductivity masses, averaged over each edge's carriers at 300 K", "program": "The DFT code and BoltzTraP2 26.3.1", "known_error": "In our tests against HSE06 with spin–orbit coupling, r²SCAN's mean masses were 8% off for the electrons of 12 semiconductors and 13% off for the holes of nine, which were mostly too light."}, "notes": ["A carrier's mass is the harmonic mean over directions.", "The distance to the next band is the least at one k-point, among the states within 0.1 eV of the edge.", "Spin–orbit coupling on its heavy atoms can change the masses markedly.", "Coordinates of k are in the reciprocal axes of the conventional cell.", "The remaining notes are on the crystal's structure and ground state.", "The gap in r²SCAN+rVV10 is typically 20 to 30% too narrow, by our tests."], "values": {"electron_mass_mₑ": 1.5, "electron_masses_by_direction_mₑ": {"at 16° from [011]": 0.74, "at 17° from [01−1]": 1.9, "at 3° from a": 5.7}, "electron_density_of_states_mass_mₑ": 1.9, "effective_density_of_conduction_states_at_300_K_per_cm3": 6.5e+19, "conduction_bottom_at": "zone-boundary point k = (0, 0.5, 0)", "distance_to_the_next_conduction_band_eV": 0.52, "hole_mass_mₑ": 1.1, "hole_masses_by_direction_mₑ": {"at 2° from b": 0.44, "at 26° from [101]": 3.3, "at 18° from [10−1]": 4.7}, "hole_density_of_states_mass_mₑ": 2.6, "effective_density_of_valence_states_at_300_K_per_cm3": 1.1e+20, "valence_top_at": "near k = (0.43, 0.43, −0.38)", "distance_to_the_next_valence_band_eV": 0.01}, "structure": {"cell": {"a": 4.824, "b": 5.678, "c": 10.234, "alpha": 100.25, "beta": 96.84, "gamma": 93.66}, "sites": [["Sn", "2i", 0.1782, 0.1993, 0.2446], ["C", "2i", 0.1845, 0.3991, 0.8719], ["C", "2i", 0.2027, 0.748, 0.4999], ["N", "2i", 0.0809, 0.7737, 0.5935], ["N", "2i", 0.1402, 0.5904, 0.8498], ["S", "2i", 0.2619, 0.1399, 0.9038], ["S", "2i", 0.3826, 0.7175, 0.3753]], "relaxed_in": "r²SCAN+rVV10", "starting_structure": "a measured one from the Crystallography Open Database"}, "ground_state": {"method": "r²SCAN+rVV10", "program": "dft", "energy_above_hull_meV_per_atom": 360, "magnetic_order": "none"}, "run_times": {"this_property": ["r²SCAN+rVV10 single point with band energies, 5 runs (14 atoms, 40 k-points): from 9 s (bands at 114 k-points) to 16 s (bands at 320 k-points) on 16 vCPUs, summing to 61 s.", "r²SCAN+rVV10 single point with band energies (14 atoms, 40 k-points, bands at 1 k-point): 11 s on 4 vCPUs (AMD EPYC).", "BoltzTraP2, band interpolation and Boltzmann transport (14 atoms, 4 bands, 629 irreducible k-points): 10 s on 4 vCPUs (AMD EPYC).", "Together these used 18 vCPU-minutes."]}}